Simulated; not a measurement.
{"formula": "LaAlO3", "space_group": "Pm-3m", "property": "core-level shift in X-ray photoemission", "of": {"line": "O 1s", "reference": "IrO₂, in space group 136"}, "method": {"name": "r²SCAN without spin–orbit coupling, with a core electron taken out of one atom in a supercell of 80 atoms, and the valence electrons relaxed (ΔSCF). Our own script subtracts the reference crystal's result", "program": "VASP 6.6.1, with our DFT code and pydefect 0.10.1 for a charged supercell's images", "known_error": "In our tests on 16 lines of oxides with a gap, 11 shifts were 0.4 to 1.5 eV above the measured ones, by 1.1 on average, and the others, which were Ti's and those of the narrow-gap Bi₂O₂Se, were up to 0.8 below them."}, "notes": ["The hole leaves the supercell charged. The screening part includes a correction of +0.49 eV for its periodic images, with the electrons' permittivity of 4.5 that our DFT code gives in r²SCAN.", "Counted from the valence band's top, as the known error's measurements of such crystals are too, a shift tells as much of that top as of the atom's charge. Counted from the Fermi level, as most spectra are, the line would lie higher by up to that top's real distance from the conduction band. The top is r²SCAN's, whose error differs between kinds of state, so a small shift between two crystals with unlike tops may be the functional's.", "A positive shift is a higher binding energy than the reference's. The initial-state part is from the level's depth in the ground state, and the screening part is positive where the hole is screened less well than in the reference. Satellites, vibrations and surfaces are left out.", "The level's depth is from the crystal's own cell, and the screening part from two runs of the supercell with the same settings, with the hole and without. There the hole's atom is a species of its own, and the others may have softer PAW files.", "The reference was calculated at its measured structure.", "The remaining notes are on the crystal's structure and ground state.", "A measured crystal that otherwise matches it is reported with a distortion to a lower symmetry, which the calculated one lacks.", "The gap in r²SCAN is typically 20 to 30% too narrow, by our tests."], "structure": {"cell": {"a": 3.787}, "sites": [["La", "1a", 0, 0, 0], ["Al", "1b", 0.5, 0.5, 0.5], ["O", "3c", 0, 0.5, 0.5]], "relaxed_in": "r²SCAN", "starting_structure": "a calculated one from the Materials Project"}, "values": {"binding_energy_from_the_valence_band_top_eV": 528.1, "binding_energy_shift_eV": -1.9, "initial_state_part_eV": -3.75, "screening_part_eV": 1.85, "counted_from": "the valence band's top", "reference_counted_from": "the Fermi level"}, "ground_state": {"method": "r²SCAN", "program": "our DFT code", "energy_above_hull_meV_per_atom": 0, "magnetic_order": "none"}, "run_times": {"this_property": ["Our DFT code, r²SCAN DFPT permittivity and Born charges with their ground state (5 atoms, 256 k-points, 256-point k-mesh for the density and further k-points of its own for the field's response): 4 s on 4 vCPUs (AMD EPYC).", "pydefect, image-charge correction: 2 s on 4 vCPUs (Intel Xeon).", "Its runs, timed or not, include those on its reference."]}}